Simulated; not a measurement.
{"formula": "C20H14N4O4", "space_group": "P-1", "property": "refractive index and optical absorption", "method": {"name": "r²SCAN+rVV10 by independent particles, moved to HSE06's gap, without excitons, local fields, phonons or spin–orbit coupling", "program": "dft", "known_error": "In our tests on three crystals of molecules or rare-gas atoms the refractive index was 6 to 9% too high, partly because their relaxed cells are denser than the measured ones."}, "notes": ["Local fields, which are strong in a molecule or a molecular ion, would lower the index most along its bonds, and can halve the birefringence, though they hardly changed a carbonate's.", "The onsets rest on HSE06's gap, which is too narrow in such crystals, and leave out excitons, which lower a real edge and so take back much of that error, or reverse it. In our two tests, that gap lay 0.3 and 0.4 eV above the measured edge of absorption.", "Coordinates of k are in the reciprocal axes of the conventional cell."], "caution": "The crystal's structure or ground state is in some doubt; see the notes after the results.", "structure": {"cell": {"a": 6.827, "b": 7.191, "c": 8.811, "alpha": 73.18, "beta": 83.56, "gamma": 90.08}, "sites": [["C", "2i", 0.0297, 0.4008, 0.3842], ["C", "2i", 0.1434, 0.4983, 0.6009], ["C", "2i", 0.1404, 0.1475, 0.2898], ["C", "2i", 0.1739, 0.4014, 0.486], ["C", "2i", 0.1896, 0.1622, 0.0021], ["C", "2i", 0.1919, 0.0576, 0.1632], ["C", "2i", 0.2454, 0.0742, 0.8849], ["C", "2i", 0.2485, 0.864, 0.2045], ["C", "2i", 0.302, 0.8818, 0.9295], ["C", "2i", 0.3024, 0.7735, 0.088], ["H", "2i", 0.1466, 0.3124, 0.9714], ["H", "2i", 0.1767, 0.0667, 0.409], ["H", "2i", 0.2551, 0.5026, 0.6783], ["H", "2i", 0.2475, 0.1512, 0.7598], ["H", "2i", 0.2512, 0.7852, 0.3294], ["H", "2i", 0.3118, 0.3301, 0.4704], ["H", "2i", 0.3477, 0.6245, 0.1172], ["O", "2i", 0.3805, 0.894, 0.6645], ["O", "2i", 0.4198, 0.6238, 0.8451], ["N", "2i", 0.0571, 0.3114, 0.2633], ["N", "2i", 0.3707, 0.7938, 0.8044]], "relaxed_in": "r²SCAN+rVV10", "starting_structure": "a measured one from the Crystallography Open Database"}, "values": {"refractive_index_at_long_wavelengths": 2.04, "electronic_permittivity": 4.15, "refractive_index_at_589_nm": 2.48, "refractive_index_at_589_nm_by_polarisation": {"at 25° from a": 1.6, "at 50° from c": 1.98, "at 40° from b": 3.47}, "birefringence_at_long_wavelengths": 0.975, "birefringence_at_589_nm": 1.874, "abbe_number": null, "onset_of_direct_absorption_at_1_per_μm_eV": 2.41, "onset_above_band_gap_eV": 0.18, "onset_of_direct_absorption_at_10_per_μm_eV": 2.42, "direct_absorption_at_589_nm_per_μm": 0, "efficiency_of_an_ideal_solar_cell_0.5_μm_thick_by_direct_absorption_percent": 10.3}, "ground_state": {"method": "r²SCAN+rVV10", "program": "dft", "energy_above_hull_meV_per_atom": 394, "magnetic_order": "none"}, "notes_on_the_results": {"notes": ["Every transition is moved up by 0.72 eV, which makes the least direct gap 2.41 eV, as in HSE06. The band gap in HSE06 is 2.23 eV, and without phonons nothing is absorbed between the two.", "The transition across r²SCAN+rVV10's least direct gap, at a point near k = (−0.24, 0.46, 0.47), is weak: its Kane energy 2|p|²/m is 0.62 eV, as a mean over polarisations. No transition at that point up to 3.0 eV higher has a mean Kane energy of 1 eV. But absorption is strong just above that gap, so the transition across the least direct gap doesn't describe the edge.", "The polarisations' onsets lie close together: their spread, from where one reaches 1 per μm to where all do, is 0.06 eV.", "Up to 9 eV, the mean ε₂, smoothed by 0.1 eV, has 5 peaks, of which the lowest in energy and the most prominent are 9.1 at 2.5 eV, 5.4 at 3.8 eV, 2.9 at 5.1 eV and 5.5 at 6.1 eV.", "The mean index rises by 0.0549 from 656 to 486 nm, for an Abbe number of 27.1, which doesn't count, since the crystal absorbs at or near those wavelengths.", "Sunlight (AM1.5G) offers 10.1 mA/cm² above the band gap of 2.23 eV, of which a film 500 nm thick on a mirror, with no reflection at its front, absorbs 5.8 by direct transitions. With only the radiative loss of a perfect absorber with that gap, a film's efficiency would be 10.3%.", "The remaining notes are on the crystal's structure and ground state.", "In our tests on crystals of molecules, so narrow a gap in r²SCAN+rVV10 was typically 25 to 40% narrower than HSE06's, which may itself be too narrow."]}, "run_times": {"this_property": ["HSE06 single point with band energies (42 atoms, 24 k-points, bands at 6 k-points): 23 s on 16 vCPUs (AMD EPYC).", "r²SCAN+rVV10 single point with independent-particle optics (42 atoms, 48 k-points, 170 bands, k·p interpolation between the k-points): 37 s on 16 vCPUs (AMD EPYC).", "r²SCAN+rVV10 single point with independent-particle optics (42 atoms, 48 k-points, 1 k-point for the optics, 55 empty bands): 26 s on 16 vCPUs (AMD EPYC).", "Together these used 23 vCPU-minutes."]}}